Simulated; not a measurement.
{"formula": "K6Po2O", "space_group": "P-3m1", "property": "effective masses", "method": {"name": "r²SCAN+rVV10 without spin–orbit coupling or phonons, as the bare bands' conductivity masses, averaged over each edge's carriers at 300 K", "program": "The DFT code and BoltzTraP2 26.3.1"}, "notes": ["A carrier's mass is the harmonic mean over directions.", "The distance to the next band is the least at one k-point, among the states within 0.1 eV of the edge.", "Spin–orbit coupling on its heavy atoms can change the masses markedly.", "The remaining notes are on the crystal's structure and ground state.", "Nearly all the compounds of Po from which the hull is built are copies of like elements' compounds, so a missing competing phase is likelier than usual.", "Without spin–orbit coupling, the gap in r²SCAN+rVV10 of a compound of Pb, Bi or Po can be far wider than the real one, as it is in PbTe and Bi₂Te₃.", "With spin–orbit coupling a gap in r²SCAN+rVV10 is usually too narrow, so it needn't be nearer the real one than the gap without."], "caution": "Some of these results are doubtful; see the notes after them.", "structure": {"cell": {"a": 7.6, "c": 6.025}, "sites": [["K", "6i", 0.1686, 0.8314, 0.2208], ["Po", "2d", "1/3", "2/3", 0.729], ["O", "1a", 0, 0, 0]], "relaxed_in": "r²SCAN+rVV10", "starting_structure": "a guess, made by putting other elements into another crystal's structure, with its cell estimated from like compounds, by learned potentials and a fit to DFT's volumes"}, "values": {"electron_mass_mₑ": 0.26, "electron_masses_by_direction_mₑ": {"in the ab plane": 0.27, "along c": 0.26}, "electron_density_of_states_mass_mₑ": 0.25, "effective_density_of_conduction_states_at_300_K_per_cm3": 3.2e+18, "conduction_bottom_at": "Γ", "distance_to_the_next_conduction_band_eV": 2.16, "hole_mass_mₑ": 3.3, "hole_masses_by_direction_mₑ": {"in the ab plane": 3.2, "along c": 3.4}, "hole_density_of_states_mass_mₑ": 4.3, "effective_density_of_valence_states_at_300_K_per_cm3": 2.2e+20, "valence_top_at": "Γ", "distance_to_the_next_valence_band_eV": 0.0}, "ground_state": {"method": "r²SCAN+rVV10", "program": "dft", "energy_above_hull_meV_per_atom": 0, "magnetic_order": "none"}, "notes_on_the_results": {"notes": ["Two bands meet at the valence top, to within 5 meV."], "on_the_method": {"known_error": "We have no test on bands as narrow as its holes', whose masses depend strongly on the functional, and whose real carriers often hop as small polarons."}}, "run_times": {"this_property": ["r²SCAN+rVV10 single point with band energies, 2 runs (9 atoms, 36 k-points): 28 s (bands at 41 k-points) and 38 s (bands at 27 k-points) on 4 vCPUs (Intel Xeon).", "r²SCAN+rVV10 single point with band energies, 4 runs (9 atoms, 36 k-points): from 13 s (bands at 76 k-points) to 56 s (bands at 320 k-points) on 16 vCPUs (Intel Xeon), summing to 2.0 min.", "BoltzTraP2, band interpolation and Boltzmann transport (9 atoms, 6 bands, 258 irreducible k-points): 9 s on 4 vCPUs (Intel Xeon).", "Together these used 38 vCPU-minutes."]}}